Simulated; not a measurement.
{"formula": "YAgSn", "space_group": "P6_3mc", "property": "electric field gradients and quadrupole couplings", "method": {"name": "r²SCAN", "program": "dft", "known_error": "In our tests on 74 crystals, 83 quadrupole couplings of various elements lay typically 10% from the measured ones, and within 25% four times in five, though small ones can be far off."}, "notes": ["The gradients are for atoms at rest. Vzz is the tensor's principal value of largest size.", "Spin–orbit coupling is left out, which can move the gradients at and beside Sn. In our tests it moved some heavy elements' by next to nothing, and Bi's in Bi₂Se₃ by over half."], "caution": "Some of these results are doubtful; see the notes after them.", "values": {"sites": {"Y": {"Vzz_1e21_V_per_m2": -1.65, "asymmetry": 0.0}, "Ag": {"Vzz_1e21_V_per_m2": 1.81, "asymmetry": 0.0, "Vzz_axis": "along c (towards a neighbouring Sn)"}, "Sn": {"Vzz_1e21_V_per_m2": 6.01, "asymmetry": 0.0}}}, "structure": {"cell": {"a": 4.705, "c": 7.446}, "sites": [["Y", "2a", 0, 0, 0], ["Ag", "2b", "1/3", "2/3", 0.186], ["Sn", "2b", "1/3", "2/3", 0.7809]], "relaxed_in": "r²SCAN", "starting_structure": "a calculated one from the Materials Project"}, "ground_state": {"method": "r²SCAN", "program": "dft", "energy_above_hull_meV_per_atom": 0, "magnetic_order": "none"}, "notes_on_the_results": {"notes": ["By Löwdin's projections, Ag's d orbitals hold 9.75 electrons, and dxy + dx²−y² − (dxz + dyz)/2 − dz² is −0.04, with z along the axis of Vzz. These counts move charge from anions to cations, so they compare only between sites with like neighbours, and to about 0.03 electron. A positive imbalance makes Vzz more positive, but uneven p orbitals, which aren't counted, often outweigh it.", "At Y and Sn, a coarser mesh of k-points may change the gradient by up to a quarter, or by 0.04 × 10²¹ V/m² where it is small.", "The remaining notes are on the crystal's structure and ground state.", "Learned potentials relaxed some other structures of this formula and put them higher, and DFT didn't calculate them, so one may still be lower."]}, "run_times": {"this_property": ["r²SCAN single point with electric field gradients, 2 runs (6 atoms): 37 s (1,764 k-points) and 58 s (3,300 k-points) on 4 vCPUs (AMD EPYC).", "r²SCAN single point (6 atoms, 847 k-points): 13 s on 4 vCPUs (AMD EPYC).", "Together these used 7.2 vCPU-minutes."]}}